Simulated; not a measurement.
{"formula": "KAg5Cl6", "space_group": "C2/m", "property": "electric field gradients and quadrupole couplings", "method": {"name": "r²SCAN", "program": "dft", "known_error": "In our tests on 74 crystals, 83 quadrupole couplings of various elements lay typically 10% from the measured ones, and within 25% four times in five, though small ones can be far off."}, "notes": ["The gradients are for atoms at rest. Vzz is the tensor's principal value of largest size. A coupling is the size of eQVzz/h, for the isotope's tabulated quadrupole moment Q (Stone, IAEA, INDC(NDS)-0833, 2021). A site's number counts its element's sites in the structure's order.", "The remaining notes are on the crystal's structure and ground state.", "r²SCAN puts Cu's and Ag's filled d levels too high, so such a compound's gap is typically 1 to 2 eV too narrow, and can close."], "values": {"sites": {"K": {"Vzz_1e21_V_per_m2": 0.3, "asymmetry": 0.22, "isotope": "39K", "quadrupole_coupling_size_MHz": 0.44, "highest_NQR_line_MHz": 0.222}, "Ag1": {"Vzz_1e21_V_per_m2": -5.77, "asymmetry": 0.57}, "Ag2": {"Vzz_1e21_V_per_m2": -3.05, "asymmetry": 0.67}, "Ag3": {"Vzz_1e21_V_per_m2": 4.87, "asymmetry": 0.06}, "Cl1": {"Vzz_1e21_V_per_m2": 1.79, "asymmetry": 0.78, "Vzz_axis": "at 86° to its shortest bond (to Ag)", "isotope": "35Cl", "quadrupole_coupling_size_MHz": 3.54, "highest_NQR_line_MHz": 1.94}, "Cl2": {"Vzz_1e21_V_per_m2": -2.02, "asymmetry": 0.5, "Vzz_axis": "along its bonds to Ag and K", "isotope": "35Cl", "quadrupole_coupling_size_MHz": 3.99, "highest_NQR_line_MHz": 2.07}}}, "structure": {"cell": {"a": 6.936, "b": 11.997, "c": 6.911, "beta": 109.2}, "sites": [["K", "2a", 0, 0, 0], ["Ag", "2d", 0, 0.5, 0.5], ["Ag", "4g", 0, 0.3317, 0], ["Ag", "4h", 0, 0.1614, 0.5], ["Cl", "4i", 0.2615, 0, 0.7275], ["Cl", "8j", 0.2278, 0.3212, 0.7455]], "relaxed_in": "r²SCAN", "starting_structure": "a calculated one from the Alexandria database"}, "ground_state": {"method": "r²SCAN", "program": "dft", "energy_above_hull_meV_per_atom": 12, "magnetic_order": "none"}, "notes_on_the_results": {"notes": ["By Löwdin's projections, Cl1's p orbital along the axis of Vzz holds 1.86 electrons, and the two across it 1.88 each on average; Cl2's p orbital along the axis of Vzz holds 1.89 electrons, and the two across it 1.87 each on average. These counts move charge from anions to cations, so they compare only between sites with like neighbours, and to about 0.03 electron. In our tests an imbalance of under 0.2 electron followed the gradient poorly."]}, "run_times": {"this_property": ["r²SCAN single point with electric field gradients (12 atoms, 160 k-points): 30 s on 4 vCPUs (Intel Xeon).", "r²SCAN single point (12 atoms, 160 k-points): 44 s on 4 vCPUs (Intel Xeon).", "Together these used 4.9 vCPU-minutes."]}}